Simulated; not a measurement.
{"formula": "TaV6Ru5", "space_group": "Immm", "property": "orbital make-up of the electronic states", "method": {"name": "r²SCAN, with Löwdin's projections of the states", "program": "our DFT code", "known_error": "In our tests on 61 crystals, our DFT code and VASP agreed within 0.05 eV on a centre and 1 point on a share nine times in ten, but another choice of orbitals often changes a share by 10 to 60% of itself, and typically moves a centre by 0.1 eV, or by 0.3 for an early metal's d and 0.7 for a metal's p."}, "notes": ["Our DFT code projects the states on free atoms' orbitals, made orthogonal by Löwdin's method, and our own script averages over energy, so counts and shares are approximate.", "A shell's centre is the mean energy of the middle 80% of its filled states, over all its element's atoms, and its marks are the means around their 10% and 90% points. Its count includes its share of the bonds, so a formally empty shell has one too.", "Energies are from the Fermi level, and states are counted down to −12 eV, or −17 for Ta 5d and V 3d. A shell may have gaps between its marks, so its centre is a mean and needn't be a level. Weight in a distant band can pull a mark far out, and the centre too.", "Densities of states are of both spins, and are converged to about 5%, except beside narrow peaks and in dips. Those at the Fermi level are averaged over about 0.1 eV, so beside a steep edge they take in its tail.", "The rest of the states lies in shells that aren't named, such as most elements' outer s, or in no orbital, as between the atoms. Most metals' empty p shells aren't projected on, so their neighbours' counts and shares take in part of that weight.", "These states are calculated without spin–orbit coupling, which would split Ta 5d."], "caution": "The crystal's structure or ground state is in some doubt; see the notes after the results.", "values": {"filled_shells": {"Ta 5d": {"electrons_per_atom": 4.3, "centre_eV": -2.55, "lower_mark_eV": -4.9, "upper_mark_eV": -0.9}, "V 3d": {"electrons_per_atom": 3.8, "centre_eV": -2.6, "lower_mark_eV": -4.8, "upper_mark_eV": -0.5}, "Ru 4d": {"electrons_per_atom": 7.3, "centre_eV": -3.54, "lower_mark_eV": -5.1, "upper_mark_eV": -1.7}}, "states_at_the_fermi_level_per_eV_per_atom": 0.92, "mean_states_per_eV_per_atom_in_ranges_from_the_fermi_level": {"−1.5 to 0 eV": 0.66, "−0.3 to 0 eV": 0.74, "0 to 0.3 eV": 1.2, "0 to 1.5 eV": 1.72}, "shares_at_the_fermi_level_percent": {"V 3d": 70, "Ru 4d": 21, "Ta 5d": 2, "the rest": 6}, "states_at_the_fermi_level_per_eV_per_atom_of_its_element": {"Ta 5d": 0.26, "V 3d": 1.29, "Ru 4d": 0.47}}, "structure": {"cell": {"a": 4.25, "b": 6.029, "c": 12.805}, "sites": [["Ta", "2a", 0, 0, 0], ["V", "4h", 0, 0.2481, 0.5], ["V", "8l", 0, 0.2499, 0.167], ["Ru", "2d", 0.5, 0, 0.5], ["Ru", "4i", 0, 0, 0.3347], ["Ru", "4j", 0.5, 0, 0.1705]], "relaxed_in": "r²SCAN", "starting_structure": "a calculated one from the Alexandria database"}, "ground_state": {"method": "r²SCAN", "program": "our DFT code", "energy_above_hull_meV_per_atom": 81, "magnetic_order": "ferromagnetic"}, "notes_on_the_results": {"notes": ["Within 1.5 eV of the Fermi level the density of states, per eV and atom and averaged over about 0.1 eV, is highest (2.26) at +0.70 eV. Within 1.5 eV of the Fermi level it is lowest (0.36) at −0.55 eV.", "The remaining notes are on the crystal's structure and ground state.", "DFT often gives a metal weak moments that the real one lacks, so this one's may not be real."]}, "run_times": {"this_property": ["Our DFT code, r²SCAN single point with density of states (12 atoms, 9×9×9 k-mesh, 16×16×16 k-mesh for the density of states, spin-polarised): 2.5 min on 16 vCPUs (Intel Xeon)."]}}